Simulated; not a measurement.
{"formula": "Ag2HgSnTe2S2", "space_group": "C2", "property": "Seebeck coefficient against doping and temperature", "of": {"carriers": "electrons"}, "method": {"name": "Boltzmann equation at a constant relaxation time, on HSE06's bands with spin–orbit coupling, as our own script fitted them to its levels and r²SCAN's", "program": "The DFT code and BoltzTraP2 26.3.1", "known_error": "In our tests on 16 doped crystals with gaps under 1 eV in r²SCAN, it missed 66 measured coefficients by 20 μV/K in the median, and nine in ten by under 70."}, "notes": ["BoltzTraP2 interpolated the bands from 359 k-points that symmetry leaves distinct, and misses further points near the edges by about 1 meV.", "The undoped values hang on the gap, and the coefficient above all on the assumption that electrons and holes have the same relaxation time. At 300 and 600 K they hold only for a perfect crystal, since a real one's defects can outnumber so few carriers. At 300 K the coefficient can be tens of μV/K off, since the sums count no state over 18 kT from the Fermi level.", "Each mass is that of one parabolic band with as many electrons and the same conductivity or Seebeck coefficient. Those are of the electrons alone, and count the undoped crystal's own among them.", "The values without an axis are for grains of all orientations side by side. In so low a symmetry the axes are the conductivity's principal ones, which are found anew at each doping and temperature.", "While one sign of carrier conducts, the coefficient depends on how the relaxation time changes with energy, and not on its length. The second set of values has scattering in proportion to the density of states, which in doped crystals missed measurements by more, nearly always falling short, and sometimes had the wrong sign.", "Doping only moves the Fermi level in the static crystal's bands, which is crude at 10²¹ per cm³. Phonon drag and polarons are left out, and whether the crystal can be so doped or so heated isn't calculated.", "The remaining notes are on the crystal's structure and ground state.", "The ground state's two gaps alone don't show whether spin–orbit coupling has inverted the bands.", "r²SCAN+rVV10 puts Cu's and Ag's filled d levels too high, so such a compound's gap is typically 0.6 to 1.1 eV too narrow, and can close."], "caution": "Some of these results are doubtful; see the notes after them.", "structure": {"cell": {"a": 13.695, "b": 6.025, "c": 6.037, "beta": 115.1}, "sites": [["Ag", "4c", 0.247, 0, 0.3164], ["Hg", "2a", 0, 0.5451, 0], ["Sn", "2b", 0, 0.0584, 0.5], ["Te", "4c", 0.1405, 0.7852, 0.8666], ["S", "4c", 0.1143, 0.2687, 0.3588]], "relaxed_in": "r²SCAN+rVV10", "starting_structure": "a calculated one from the Open Quantum Materials Database"}, "values": {"net_doping_per_cm3": [1e+18, 1e+19, 1e+20, 1e+21], "seebeck_coefficient_microvolt_per_K": {"300 K": [-206, -69, -31, null], "600 K": [-297, -130, -67, null], "900 K": [-305, -186, -103, null]}, "seebeck_coefficient_with_scattering_by_density_of_states_microvolt_per_K": {"300 K": [-156, -30, 27, null], "600 K": [-235, -71, 22, null], "900 K": [-267, -108, 10, null]}, "seebeck_coefficient_by_axis_microvolt_per_K": {"best conducting": {"300 K": [-203, -67, -31, null], "600 K": [-294, -128, -66, null], "900 K": [-300, -183, -101, null]}, "second": {"300 K": [-208, -69, -32, null], "600 K": [-299, -131, -69, null], "900 K": [-310, -187, -106, null]}, "third": {"300 K": [-207, -71, -31, null], "600 K": [-300, -133, -65, null], "900 K": [-306, -189, -100, null]}}, "conductivity_over_relaxation_time_1e18_per_ohm_m_s": {"300 K": [0.25, 2.1, 12, null], "600 K": [0.22, 1.9, 12, null], "900 K": [0.25, 1.7, 11, null]}, "conductivity_over_relaxation_time_by_axis_1e18_per_ohm_m_s": {"best conducting": {"300 K": [0.29, 2.3, 13, null], "600 K": [0.25, 2.2, 13, null], "900 K": [0.28, 1.9, 12, null]}, "second": {"300 K": [0.25, 2.1, 13, null], "600 K": [0.22, 2.0, 12, null], "900 K": [0.25, 1.8, 12, null]}, "third": {"300 K": [0.21, 1.8, 11, null], "600 K": [0.19, 1.7, 11, null], "900 K": [0.22, 1.5, 10, null]}}, "undoped_seebeck_coefficient_microvolt_per_K": {"300 K": -613, "600 K": -354, "900 K": -243}, "undoped_seebeck_coefficient_with_scattering_by_density_of_states_microvolt_per_K": {"300 K": -956, "600 K": -497, "900 K": -325}, "undoped_seebeck_coefficient_by_axis_microvolt_per_K": {"best conducting": {"300 K": -474, "600 K": -333, "900 K": -233}, "second": {"300 K": -677, "600 K": -366, "900 K": -256}, "third": {"300 K": -761, "600 K": -368, "900 K": -241}}, "undoped_conductivity_over_relaxation_time_1e18_per_ohm_m_s": {"300 K": 1.1e-05, "600 K": 0.01, "900 K": 0.13}, "undoped_conductivity_over_relaxation_time_by_axis_1e18_per_ohm_m_s": {"best conducting": {"300 K": 1.4e-05, "600 K": 0.012, "900 K": 0.15}, "second": {"300 K": 1.1e-05, "600 K": 0.0099, "900 K": 0.13}, "third": {"300 K": 8.7e-06, "600 K": 0.0085, "900 K": 0.12}}, "undoped_carriers_of_each_sign_per_cm3": {"300 K": 35000000000000.0, "600 K": 3.8e+16, "900 K": 5.9e+17}, "fermi_level_above_the_conduction_band_bottom_eV": {"300 K": [0.01, 0.14, 0.48, null], "600 K": [-0.05, 0.12, 0.45, null], "900 K": [-0.11, 0.08, 0.42, null]}, "conductivity_mass_in_electron_masses": {"300 K": [0.11, 0.14, 0.23, null], "600 K": [0.13, 0.15, 0.24, null], "900 K": [0.15, 0.16, 0.25, null]}, "seebeck_mass_in_electron_masses": {"300 K": [0.1, 0.11, 0.22, null], "600 K": [0.11, 0.12, 0.25, null], "900 K": [0.12, 0.13, 0.27, null]}, "highest_power_factor_over_relaxation_time_1e10_W_per_m_K2_s": {"300 K": 1.5, "600 K": 6.9, "900 K": 16}, "doping_at_that_power_factor_per_cm3": {"300 K": 1e+20, "600 K": 1e+20, "900 K": 2e+20}, "seebeck_coefficient_at_that_power_factor_microvolt_per_K": {"300 K": -34, "600 K": -69, "900 K": -99}, "with_a_coefficient_of_at_least_100_microvolt_per_K": {"highest_power_factor_over_relaxation_time_1e10_W_per_m_K2_s": {"300 K": 1.2, "600 K": 3.3, "900 K": 15}, "doping_at_that_power_factor_per_cm3": {"300 K": 3e+18, "600 K": 1e+19, "900 K": 1e+20}, "seebeck_coefficient_at_that_power_factor_microvolt_per_K": {"300 K": -135, "600 K": -128, "900 K": -100}}, "gap_of_these_bands_eV": 0.58}, "ground_state": {"method": "r²SCAN+rVV10", "program": "dft", "energy_above_hull_meV_per_atom": 59, "magnetic_order": "none"}, "notes_on_the_results": {"notes": ["The bands are r²SCAN's, corrected by a fit to HSE06's own levels at 53 k-points. Near the edges the fit misses a point that is left out of it by about 7 meV, on average.", "The bands have a gap of 0.58 eV, against a gap of 0.18 eV in r²SCAN with spin–orbit coupling. HSE06 was made self-consistent on a thin k-mesh, which can widen a narrow gap by about 0.05 eV.", "Within 0.3 eV of their bottom, the conduction bands have minima at Γ (one valley).", "The undoped crystal's own electrons and holes change the coefficient by 10 μV/K or more up to 10¹⁸ per cm³ at 900 K, and the second set's often at heavier doping and lower temperature too. Those values hang on the gap, and on giving electrons and holes the same relaxation time.", "A null Seebeck coefficient at one doping is where the Fermi level would lie over 0.5 eV beyond the gap, which wasn't calculated.", "The highest power factor is sought among the dopings of 10¹⁷ to 10²¹ per cm³ that give the coefficient the carriers' own sign, and leave the Fermi level within 0.5 eV of the gap. At 300, 600 and 900 K it is still rising at one of those limits. At 300, 600 and 900 K its coefficient is under 100 μV/K in size, so the carriers' own conduction of heat would leave a poor thermoelectric."]}, "run_times": {"this_property": ["r²SCAN single point, 2 runs (8 atoms): 6 s (48 k-points) and 18 s (200 k-points) on 4 vCPUs (AMD EPYC).", "r²SCAN single point with band energies (8 atoms, 96 k-points, bands at 194 k-points): 19 s on 16 vCPUs (AMD EPYC).", "r²SCAN single point with band energies, 3 runs (8 atoms, 96 k-points): from 13 s (bands at 6 k-points) to 19 s (bands at 16 k-points) on 4 vCPUs (AMD EPYC), summing to 48 s.", "r²SCAN+SOC single point with band energies, 8 runs (8 atoms, 75 k-points): from 16 s (bands at 7 k-points) to 44 s (bands at 82 k-points) on 16 vCPUs (AMD EPYC), summing to 4.4 min.", "Gaussian-process model of a hybrid's correction to the bands, 4 runs: 2 s each on 4 vCPUs (AMD EPYC), summing to 8 s.", "HSE06+SOC single point with band energies, 3 runs (8 atoms, 16 k-points, light settings): from 3.7 min (bands at 14 k-points) to 4.9 min (bands at 18 k-points) on 16 vCPUs (AMD EPYC), summing to 12 min.", "BoltzTraP2, band interpolation and Boltzmann transport (8 atoms, 8 bands, 359 irreducible k-points): 19 s on 4 vCPUs (AMD EPYC).", "BoltzTraP2, band interpolation and search for valleys (8 atoms, 8 bands, 359 irreducible k-points): 16 s on 4 vCPUs (AMD EPYC).", "Together these used 4.7 vCPU-hours."]}}